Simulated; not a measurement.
{"formula": "Zr4RhZn", "space_group": "P4/mmm", "property": "optical response and colour of a metal", "method": {"name": "r²SCAN", "program": "dft", "known_error": "In our tests on 21 metals, its reflectance near 633 nm missed the measured one by 4 percentage points in the median, but by 19 to 28 in copper, TiN and AuAl₂, and in an earlier test by 38 in VN."}, "notes": ["The spectrum is that of independent particles, without local fields or spin–orbit coupling. The free electrons' damping isn't calculated, but taken as 0.1 eV. The transitions between bands are smeared by 0.1 eV, and their lifetimes, which would smooth peaks and dips, are left out.", "A reflectance is a flat surface's at normal incidence, and the colour is that of its mirror reflection in daylight. They and ε are means over polarisations. The film is free-standing and has that mean ε, and the sunlight is AM1.5G. The sphere is far smaller than the wavelength, and a value for a range is a mean over photon energy.", "The lowest plasmon is taken as the first energy at which ε₁ rises through zero with an ε₂ under 2, or under 5 if that zero is sharp. The strongest peak of energy loss can lie far higher. Over 8 eV ε₁ often grazes zero, so the plasmon can be many eV wide, and another zero could have counted. Its energy hasn't been tested against measurement."], "structure": {"cell": {"a": 3.311, "c": 10.842}, "sites": [["Zr", "2g", 0, 0, 0.3397], ["Zr", "2h", 0.5, 0.5, 0.1501], ["Rh", "1a", 0, 0, 0], ["Zn", "1d", 0.5, 0.5, 0.5]], "relaxed_in": "r²SCAN", "starting_structure": "a guess, made by putting other elements into another crystal's structure, and relaxing or resizing it with learned potentials"}, "values": {"unscreened_plasma_energy_of_free_electrons_eV": 3.78, "least_unscreened_plasma_energy_over_polarisations_eV": 2.99, "polarisation_of_plasmon_and_onset": "across c", "lowest_plasmon_eV": 15.61, "interband_onset_eV": null, "reflectance_percent": {"450 nm": 57, "550 nm": 60, "633 nm": 60, "650 nm": 59}, "permittivity_at_633_nm": {"ε1": 2.2, "ε2": 31}, "interband_ε2": {"0.5 eV": 64, "0.75 eV": 47, "1 eV": 37, "1.25 eV": 29, "1.5 eV": 26, "2 eV": 31, "3 eV": 14, "5 eV": 10}, "colour_CIELAB": {"L*": 82, "a*": 0, "b*": 2, "C*": 2}, "sunlight_absorbed_by_an_opaque_piece_percent": 40, "daylight_through_a_10_nm_film_percent": 17, "width_of_hyperbolic_range_eV": 0.0, "absorption_of_a_small_sphere_in_water_um2_per_um3": {"400 to 700 nm": 13, "700 to 1350 nm": 4.7}, "mean_interband_ε2_from_800_to_2500_nm": 38}, "ground_state": {"method": "r²SCAN", "program": "dft", "energy_above_hull_meV_per_atom": 0, "magnetic_order": "none"}, "notes_on_the_results": {"notes": ["The free electrons' plasma energy is 3.78 eV (4.1 across c and 3.0 along c). The plasmon is given for light polarised across c, where the crystal conducts best. That polarisation's ε₁ first rises through zero at 1.35 eV, but with an ε₂ of 23 that is too damped to count as a plasmon. The lowest zero that is sharp, or has little loss, is the plasmon at 15.61 eV.", "Up to 8 eV, the mean ε₂ of the transitions between bands has a local peak of 14 at 3.9 eV. For light polarised across c, the ε₂ of the transitions between bands is already over 1 at 0.3 eV, the lowest energy that is looked at, so no onset is given. A clear window, in which it stays under 1 just above the plasmon, is looked for only where the plasmon lies under 5 eV.", "At 633 nm, by axis, ε is 5.2 + 30i across c and −3.8 + 33i along c. Depending on the polarisation, it reflects 58% across c and 63% along c, a contrast of 5 points.", "The absorption of a small sphere of it in water has no strong, clear peak between 0.5 and 5 eV, but rises to 51 μm² per μm³ by 5 eV. The sphere's plasmon needs ε₁ near −3.5 and a small ε₂.", "From 3.42 eV to 4.30 eV, ε₁ is negative for one polarisation and positive for another, and that is the widest of several such stretches. But to count as hyperbolic it has to be larger in size than ε₂ in both, and no such range is 0.05 eV wide. Within that stretch it comes nearest at 3.88 eV, where ε is −1.2 + 14i across c and 1.4 + 14i along c."]}, "run_times": {"this_property": ["r²SCAN single point with independent-particle optics (6 atoms, 486 k-points, 60 empty bands): 4.6 min on 4 vCPUs (AMD EPYC)."]}}